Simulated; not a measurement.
{"formula": "La2Ni3Ga4Al", "space_group": "P-4m2", "property": "plasma frequency and Fermi velocity", "method": {"name": "r²SCAN", "program": "The DFT code and BoltzTraP2 26.3.1", "known_error": "In our tests on 28 metals, its plasma frequencies missed the measured ones by 13% in the median and were mostly too high, most of all in the magnets Fe and FeSn, at 1.7 and 2.6 times the measured."}, "notes": ["BoltzTraP2 interpolated the bands from 720 irreducible k-points. The sums over the Fermi surface are at 300 K, without spin–orbit coupling. The plasma frequency is Drude's, unscreened. All electrons are taken to have one mean free path λ, which isn't calculated. Correlations that make electrons heavier are left out."], "structure": {"cell": {"a": 4.172, "c": 10.358}, "sites": [["La", "2g", 0, 0.5, 0.2588], ["Ni", "1a", 0, 0, 0], ["Ni", "2g", 0, 0.5, 0.6237], ["Ga", "1c", 0.5, 0.5, 0.5], ["Ga", "1d", 0, 0, 0.5], ["Ga", "2g", 0, 0.5, 0.8591], ["Al", "1b", 0.5, 0.5, 0]], "relaxed_in": "r²SCAN", "starting_structure": "a calculated one from the Alexandria database"}, "values": {"plasma_frequency_eV": 3.91, "rms_fermi_velocity_1e5_m_per_s": 4.2, "resistivity_times_mean_free_path_1e-16_ohm_m2": 14.3, "lowest_plasma_frequency_eV": 2.46, "highest_plasma_frequency_eV": 4.46, "resistivity_times_mean_free_path_along_best_axis_1e-16_ohm_m2": 11.0, "resistivity_times_mean_free_path_along_worst_axis_1e-16_ohm_m2": 34.7}, "ground_state": {"method": "r²SCAN", "program": "dft", "energy_above_hull_meV_per_atom": 87, "magnetic_order": "none"}, "notes_on_the_results": {"notes": ["The plasma frequency is 4.46 eV in the ab plane and 2.46 along c, with a root mean square of 3.91. On their own k-mesh, these sums have 0.60 states per eV and atom at the Fermi level.", "The resistivity times λ is 11.0 × 10⁻¹⁶ Ω m² in the ab plane and 34.7 along c, with a harmonic mean of 14.3."]}, "run_times": {"this_property": ["r²SCAN single point with band energies (10 atoms, 256 k-points, bands at 50 k-points): 39 s on 4 vCPUs (Intel Xeon).", "r²SCAN single point with band energies, 6 runs (10 atoms, 256 k-points): from 11 s (bands at 126 k-points) to 36 s (bands at 720 k-points) on 16 vCPUs (AMD EPYC), summing to 2.1 min.", "BoltzTraP2, band interpolation and Boltzmann transport, 4 runs (10 atoms, 8 bands): from 5 s (50 irreducible k-points) to 10 s (720 irreducible k-points) on 4 vCPUs (AMD EPYC), summing to 27 s.", "Together these used 38 vCPU-minutes."]}}